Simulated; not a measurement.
{"formula": "Hf3Pt3Sb4", "space_group": "I-43d", "property": "elastic stiffness", "method": {"name": "r²SCAN, from the stresses under strains of about 1% with the atoms relaxed, at 0 K", "program": "dft", "known_error": "In our tests of r²SCAN on semiconductors and insulators without moments, the bulk modulus was typically 6% from the measured one (167 crystals), and the shear modulus 4%, mostly too high (57)."}, "notes": ["The constants are the independent ones, in Voigt's notation.", "The first three moduli are a polycrystal's, as Hill's means of Reuss's and Voigt's bounds, and they give the sound speeds and the Debye temperature. The hydrostatic bulk modulus is a single crystal's, in the limit of zero pressure. The minimum conductivity is Cahill's estimate of what vibrations alone would carry in the same solid fully disordered, at high temperature, and isn't the crystal's.", "An elastically stable crystal can still have unstable vibrations.", "The values leave out spin–orbit coupling."], "caution": "The crystal's structure or ground state is in some doubt; see the notes after the results.", "structure": {"cell": {"a": 9.402}, "sites": [["Hf", "12a", 0.375, 0, 0.25], ["Pt", "12b", 0.875, 0, 0.25], ["Sb", "16c", 0.0915, 0.0915, 0.0915]], "relaxed_in": "r²SCAN", "starting_structure": "a calculated one from the Open Quantum Materials Database"}, "values": {"bulk_modulus_GPa": 142, "shear_modulus_GPa": 53.7, "young_modulus_GPa": 143, "poisson_ratio": 0.33, "elastically_stable": true, "elastic_constants_GPa": {"C11": 227, "C12": 100, "C44": 48.1}, "density_g_per_cm3": 12.8, "hydrostatic_bulk_modulus_GPa": 142, "bulk_modulus_bounds_GPa": [142, 142], "shear_modulus_bounds_GPa": [53.2, 54.2], "universal_anisotropy_index": 0.1, "bulk_over_shear_modulus": 2.65, "young_moduli_along_x_y_z_GPa": [166, 166, 166], "linear_compressibilities_along_x_y_z_per_TPa": [2.34, 2.34, 2.34], "longitudinal_sound_speed_km_per_s": 4.08, "transverse_sound_speed_km_per_s": 2.04, "mean_sound_speed_km_per_s": 2.29, "debye_temperature_K": 248, "minimum_lattice_thermal_conductivity_W_per_m_K": 0.6}, "ground_state": {"method": "r²SCAN", "program": "dft", "energy_above_hull_meV_per_atom": 100, "magnetic_order": "none"}, "notes_on_the_results": {"notes": ["The remaining notes are on the crystal's structure and ground state.", "Without spin–orbit coupling, a narrow gap in r²SCAN of a compound of Sb, Te, Hg or Tl can be too wide as well as too narrow."]}, "run_times": {"this_property": ["r²SCAN relaxation in a fixed cell for the elastic constants, 3 runs (20 atoms, 5×5×5 k-mesh): from 16 s (2 steps) to 88 s (5 steps) on 16 vCPUs (Intel Xeon), summing to 3.0 min."]}}